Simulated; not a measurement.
{"formula": "SrEu2I6", "space_group": "P-31m", "property": "relaxed structure and formation energy", "method": {"name": "r²SCAN+rVV10", "program": "our DFT code"}, "notes": ["A learned potential took the relaxation's first steps, and DFT finished it. No distortion of lower symmetry was looked for, except any that an order of spins or orbitals brings, so the crystal may be unstable against one.", "The values with spin–orbit coupling rest on a further run, with no atom moved and the spins started along c. All the others leave it out. In our tests on six compounds, our DFT code and VASP differed by 0.01 eV per atom on average in the coupling's effect on the formation energy.", "The hull is built from a list of measured and predicted phases of these elements, in the same method. Most of those were relaxed by a learned potential and then loosely by DFT, which in a few left the potential's cell as it was.", "r²SCAN can make the volume of a compound of divalent Eu 5% too small.", "With spin–orbit coupling a gap in r²SCAN+rVV10 is usually too narrow, so it needn't be nearer the real one than the gap without.", "r²SCAN+rVV10 can choose the wrong magnetic order, or give one to a crystal that really has none."], "caution": "Some of these results are doubtful; see the notes after them.", "values": {"formation_energy_eV_per_atom": -1.849, "energy_above_hull_meV_per_atom": 37, "cohesive_energy_eV_per_atom": 3.57, "band_gap_eV": 1.32, "gap_is_direct": false, "least_direct_gap_eV": 1.34, "density_g_per_cm3": 4.73, "volume_Å3_per_atom": 44.96, "magnetic_order": "ferromagnetic", "kind_of_order_is_decided_in_this_method": false, "net_moment_μB_per_formula_unit": 14.0, "formation_energy_with_spin_orbit_eV_per_atom": -1.827, "band_gap_with_spin_orbit_eV": 1.05, "dimensions_of_bonding": 3, "is_polar": false, "nearest_neighbours_Å": {"Eu–I": 3.22, "Sr–I": 3.28}, "neighbours": {"Sr": "6 I at 3.28 Å [SrI₆ octahedron, angles 86 to 94°]", "Eu": "6 I at 3.22 Å [EuI₆ octahedron]", "I": "2 Eu at 3.22 Å and 1 Sr at 3.28 Å"}, "lowest_mixture_of_other_formulas": [{"formula": "EuI2", "space_group": "Pnma", "share_of_atoms": 0.667, "formation_energy_eV_per_atom": -1.856, "structure_is_from": "the Materials Project"}, {"formula": "SrI2", "space_group": "Pnma", "share_of_atoms": 0.333, "formation_energy_eV_per_atom": -1.944, "structure_is_from": "the Materials Project"}], "energy_above_that_mixture_meV_per_atom": 37}, "structure": {"cell": {"a": 8.061, "c": 7.19}, "sites": [["Sr", "1a", 0, 0, 0], ["Eu", "2d", "1/3", "2/3", 0.5], ["I", "6k", 0.3431, 0, 0.2443]], "relaxed_in": "r²SCAN+rVV10", "before_relaxation": {"source": "a calculated one from the Alexandria database", "space_group": "P-31m", "cell": {"a": 8.178, "c": 7.331}, "sites": [["Sr", "1a", 0, 0, 0], ["Eu", "2d", "1/3", "2/3", 0.5], ["I", "6k", 0.3406, 0, 0.2497]]}}, "notes_on_the_results": {"notes": ["Through its 6 I, Sr shares corners with 12 Eu. Through its 6 I, Eu shares edges with 3 Eu, and corners with 6 Sr.", "The formation energy is relative to fcc Sr (ferromagnetic in r²SCAN+rVV10, unlike the real metal; the moments lower that metal by about 8 meV per Sr atom), distorted bcc Eu (antiferromagnetic in r²SCAN+rVV10) and solid I₂.", "Another structure of this formula, one built by analogy in space group P-62m, lies 2 meV per atom below the crystal, which counts as a tie, and its volume is about 18% smaller.", "The magnetic order is undecided, since the lowest states are too close to rank with confidence.", "The gap depends on the order: in r²SCAN+rVV10 and on the same k-points, another state, with opposed spins and no net moment, has a gap that is 0.11 eV wider.", "The band gap is indirect, from Γ to M. Both edges of the gap belong to the majority spin. The least direct gap within one spin lies at M. r²SCAN puts europium's filled 4f states too high, so the real gap may be much wider than r²SCAN's."], "on_the_method": {"known_error": "On compounds with a large volume per atom in our tests, it missed measured formation enthalpies by 0.06 eV per atom and volumes by 1.7% on average. Its competing phases and elements may have used any of our builds. Put on one zero, their energies agreed within 0.13 meV per atom in nine of ten, but about one magnetic run in fifty ended in another state."}}, "run_times": {"relaxation_and_ground_state": ["The learned potential PET-OMat, first guess at the structure, which DFT may not use (9 atoms): 8 s on 4 vCPUs (AMD EPYC).", "Our DFT code, r²SCAN+rVV10 single point, 6 runs (spin-polarised): from 18 s (9 atoms, 36 k-points, light settings) to 32 s (9 atoms, 36 k-points) on 4 vCPUs (Intel Xeon), summing to 2.8 min.", "Our DFT code, r²SCAN+rVV10 single point, 4 runs (18 atoms, 32 k-points, spin-polarised, light settings): 13 to 17 s each on 16 vCPUs (Intel Xeon), summing to 60 s.", "Our DFT code, r²SCAN+rVV10 relaxation, 3 runs (spin-polarised): from 16 s (9 atoms, 150 k-points, 2 steps) to 28 s (18 atoms, 75 k-points, 2 steps) on 16 vCPUs (Intel Xeon), summing to 71 s.", "Our DFT code, r²SCAN+rVV10 single point with band energies, 3 runs (9 atoms, 150 k-points, spin-polarised): from 22 s (bands at 23 k-points) to 32 s (bands at 38 k-points) on 16 vCPUs (Intel Xeon), summing to 80 s.", "Our DFT code, r²SCAN+rVV10 single point with band energies (9 atoms, 3×3×3 k-mesh, bands at 12 k-points, spin-polarised): 29 s on 4 vCPUs (Intel Xeon).", "Our DFT code, r²SCAN+rVV10+SOC single point with band energies, 2 runs (9 atoms, 3×3×3 k-mesh): 26 s (bands at 12 k-points) and 34 s (with a search for the band edges over many further k-points) on 16 vCPUs (Intel Xeon).", "Together these used 86 vCPU-minutes."]}}